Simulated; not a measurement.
{"what": "The least recoil energy that knocks Br off a surface, as in sputtering and in the ion step of plasma atomic layer etching", "surface": "bare Ge(100), with buckled dimers (p(2×2)), then modified (added Br: 6 in the cell, or 4.7 per nm²)", "kick": "It's given to the Br atom, along the outward normal.", "series": "Other records change the material, its ending, the modifier, its coverage, the kicked atoms or the angle.", "method": "Born–Oppenheimer molecular dynamics in plane-wave PAW DFT, with r²SCAN in VASP, a cutoff of 400 eV and no dipole correction. It has a shifted 2×2 mesh, Gaussian smearing of 0.08 eV, whose free energy it follows, and the PAW files Br, Ge and H.", "search": "The kicked atoms are given one common velocity, and the rest start still, at 0 K. Velocity Verlet moves them on VASP's forces, with no thermostat and a time step that keeps each move under about 0.1 Å. As bonds stretch, the electrons are solved again from spin-polarised starts, and a lower state is taken. A trial near the threshold then goes back to about where that state became the lower. The energy that it still gains is added to the outward motion of the kicked atoms and their ligands. A trial ends once the leading atom has turned back, or has come clear, with whatever it carries, by 2.5 Å more than the covalent radii's sum and at least 4 Å, or by 0.8 Å less once it's over the whole slab and pulled by under 0.2 eV/Å. One that does neither in 1.6 ps or 700 steps, or that nears the slab's next image, counts as not leaving. One that is clear counts as leaving if it has energy to spare. That is its kinetic energy along the normal, less the binding that remains and the numerical drift of the total energy, of which a hot molecule, or one with atoms that weren't kicked, is charged only its rise's share. The binding comes from the slab and the fragment calculated apart, each neutral and as it stands. Kicks are tried until one that takes it off and one that doesn't lie within 6%. That assumes that a stronger kick never does less, which can fail where the atom runs into others or can take them with it. Where that seemed likely, a weaker kick was tried too.", "limits": "This is one site and one direction, and counts only the first flight. What leaves is taken to be neutral, and the electrons stay in their lowest state that was found. Their total spin is free to change, which a real flight may be too quick for, and would then cost more. There are no vibrations, which would spread the threshold, and no spin–orbit coupling, which would lower it for a heavy open-shell atom. It isn't the ion energy at which sputtering begins, since an ion passes on only part of its energy, and that has to be turned outwards.", "check_against_measurements": "Three thresholds in r²SCAN were checked against electron-beam damage. A threshold's largest part is the energy to free an atom, which was checked by 24 elements' cohesive energies, without zero-point or spin–orbit terms. In r²SCAN those are a mean of 0.36 eV (6%) off, and the differences between elements 0.51 eV (25%), of which 94% have the right sign. The three thresholds meet the marks that were set beforehand, but those differences miss theirs, of 20%, so a comparison between elemental solids is rough. Its bonds to other elements weren't checked.", "slab": "Br₆Ge₅₆H₁₆, over 128 Å². The slab was cut from the bulk crystal, with 7 atomic layers and an H-capped back. The lowest 2 layers and their H are held. Of the surface before its modification: The p(2×2) buckling stands in for the real face's closely related c(4×2). The modified layer is the lowest, in r²SCAN+rVV10 in our DFT code, of those that learned potentials proposed after 5,322 trial structures. A plasma leaves a layer that is less ordered, and often thicker. Its lattice is r²SCAN+rVV10's, from our DFT code. Its free atoms were relaxed in r²SCAN in VASP, to a largest force of 0.03 eV/Å.", "threshold_in_r²SCAN": {"eV": 3.59, "between_eV": [3.577, 3.774], "found": "where the spare energy vanishes, by interpolation", "the_Br_leaves_just_above_it_as": "Br", "ratio_to_the_frozen_removal_energy": 1.17}, "the_kicked_atoms": {"about": "In r²SCAN, before the kick. Bonds are judged by distance, up to 1.25 times the covalent radii's sum, but none is counted between a compound's cations, and only one for an H on a non-metal. Bader's charges scatter by about 0.1 e between like atoms, and divide a bond between the host's own atoms unreliably.", "kicked_mass_Da": 79.9, "depth_of_the_Br_under_the_highest_atom_Å": 0.0, "bonds_to_the_rest_Å": {"Br–Ge": [2.32]}, "Bader_charges_e": {"the_kicked_Br": -0.41, "mean_of_the_atoms_that_hold_it": {"Ge": 0.39}}, "the_slab's_gap_on_these_k_points_eV": 0.66}, "frozen_removal_energy": {"about": "The energy to take the kicked atoms far away with every atom frozen, theirs and the slab's, as single points on the r²SCAN structure. The slab and the free atoms are each neutral, and each the lowest that a few starting spins led to. The other methods start from r²SCAN's electronic states, and only rVV10 has long-range dispersion. Nothing relaxes, so it's more than a desorption energy.", "eV": {"r²SCAN": 3.05, "r²SCAN+rVV10": 3.19, "PBEsol": 3.23, "RPBE": 2.68, "HSE06": 2.99}, "the_methods": "agree that it costs energy", "spread_eV": 0.55, "spread_%_of_r²SCAN's": 18.1, "moments_in_r²SCAN_μB": {"free Br": 1, "the slab that is left": 1.0}}, "trials_in_r²SCAN": [{"kick_eV": 3.577, "outcome": "Br comes clear, but would fall back", "after_fs": 184, "steps_calculated": 42, "highest_rise_Å": 2.75, "kinetic_energy_along_the_normal_eV": 0.27, "binding_that_remains_eV": 0.25, "spare_eV": -0.01, "gained_by_changes_of_spin_state_eV": 0.02, "drift_of_the_total_energy_%_of_the_kick": 0.9}, {"kick_eV": 3.774, "outcome": "Br leaves", "after_fs": 156, "steps_calculated": 34, "highest_rise_Å": 2.72, "kinetic_energy_along_the_normal_eV": 0.5, "binding_that_remains_eV": 0.24, "spare_eV": 0.22, "gained_by_changes_of_spin_state_eV": 0.04, "drift_of_the_total_energy_%_of_the_kick": 0.9}, {"kick_eV": 4.576, "outcome": "Br leaves", "after_fs": 117, "steps_calculated": 32, "highest_rise_Å": 2.75, "kinetic_energy_along_the_normal_eV": 1.38, "binding_that_remains_eV": 0.25, "spare_eV": 1.09, "gained_by_changes_of_spin_state_eV": 0.03, "drift_of_the_total_energy_%_of_the_kick": 1.0}], "the_slowest_flight_that_left": {"about": "In r²SCAN, after the kick of 3.774 eV. The rise, the kinetic energy and the pull are along the normal, for the centre of mass of the kicked atoms with any ligands that hung on them, less any that have broken away. Their moment is that within the PAW spheres, which hold only part of it.", "columns": ["fs", "rise_Å", "kinetic_energy_eV", "the_cell's_potential_energy_eV", "pull_back_eV_per_Å", "moment_μB"], "rows": [[17.5, 0.51, 3.03, 0.73, 2.08, 0.0], [39.27, 1.04, 1.97, 1.64, 1.78, 0.0], [66.81, 1.56, 1.16, 2.37, 1.3, 0.0], [101.7, 2.08, 0.72, 2.76, 0.55, 0.43], [137.7, 2.52, 0.54, 2.87, 0.27, 0.5]], "hardest_pull_eV_per_Å": 2.09, "at_a_rise_of_Å": 0.6, "as_Br_comes_clear": {"angle_from_the_normal_deg": 10, "kinetic_energy_of_its_sideways_motion_eV": 0.02, "kinetic_energy_of_the_slab_eV": 0.32, "largest_move_of_an_atom_of_the_slab_Å": 0.83}}, "least_energy_of_a_particle_that_could_give_the_kick": {"about": "By the kinematics of one elastic head-on collision, from the r²SCAN threshold. They hold only for one direct hit from behind the atom, as by an electron that has crossed a thin foil, and aren't thresholds for a plasma's ions.", "an_ion_eV": {"He": 19.7, "Ne": 5.57, "Ar": 4.03, "Kr": 3.59, "Xe": 3.81}, "an_electron_keV": 117.0}, "tests_of_the_method": {"The frozen removal energy in r²SCAN on a Γ-centred 3×3 mesh": {"eV": 3.05, "difference_eV": 0.0, "difference_%": 0.0}, "The frozen removal energy in r²SCAN with harder or semicore PAW files at 600 eV": {"eV": 3.05, "difference_eV": 0.0, "difference_%": -0.1}}, "structure": {"about": "In Å, with atoms counted from 0.", "cell": [[11.313, 0.0, 0.0], [0.0, 11.313, 0.0], [0.0, 0.0, 25.5]], "symbols": ["Ge", "Ge", "Ge", "Ge", "Ge", "Ge", "Ge", "Ge", "Ge", "Ge", "Ge", "Ge", "Ge", "Ge", "Ge", "Ge", "H", "H", "H", "H", "H", "H", "H", "H", "H", "H", "H", "H", "H", "H", "H", "H", "Ge", "Ge", "Ge", "Ge", "Ge", "Ge", "Ge", "Ge", "Ge", "Ge", "Ge", "Ge", "Ge", "Ge", "Ge", "Ge", "Ge", "Ge", "Ge", "Ge", "Ge", "Ge", "Ge", "Ge", "Ge", "Ge", "Ge", "Ge", "Ge", "Ge", "Ge", "Ge", "Ge", "Ge", "Ge", "Ge", "Ge", "Ge", "Ge", "Ge", "Br", "Br", "Br", "Br", "Br", "Br"], "positions": [[8.485, 5.657, 2.938], [0.0, 8.485, 2.938], [8.485, 0.0, 2.938], [0.0, 2.828, 2.938], [2.828, 5.657, 2.938], [5.657, 8.485, 2.938], [2.828, 0.0, 2.938], [5.657, 2.828, 2.938], [9.899, 4.243, 4.352], [1.414, 7.071, 4.352], [9.899, 9.899, 4.352], [1.414, 1.414, 4.352], [4.243, 4.243, 4.352], [7.071, 7.071, 4.352], [4.243, 9.899, 4.352], [7.071, 1.414, 4.352], [7.63, 4.815, 2.007], [9.34, 6.498, 2.007], [0.842, 9.34, 2.007], [10.472, 7.63, 2.007], [7.648, 10.459, 2.0], [9.322, 0.855, 2.0], [10.459, 1.992, 2.0], [0.855, 3.665, 2.0], [1.992, 4.802, 2.0], [3.665, 6.511, 2.0], [4.802, 7.648, 2.0], [6.511, 9.322, 2.0], [1.974, 10.472, 2.007], [3.683, 0.842, 2.007], [4.815, 1.974, 2.007], [6.498, 3.683, 2.007], [0.018, 5.64, 5.764], [2.852, 8.457, 5.764], [11.296, 0.003, 5.772], [2.811, 2.852, 5.772], [5.638, 5.679, 5.761], [8.457, 8.52, 5.769], [5.673, 11.301, 5.765], [8.512, 2.803, 5.76], [1.418, 4.258, 7.26], [4.26, 7.082, 7.254], [1.427, 9.882, 7.126], [4.231, 1.401, 7.117], [7.06, 4.223, 7.093], [9.897, 7.082, 7.1], [7.066, 9.92, 7.27], [9.905, 1.411, 7.25], [2.831, 5.684, 8.716], [5.615, 8.545, 8.729], [2.83, -0.016, 8.512], [5.661, 2.815, 8.489], [8.459, 5.678, 8.455], [11.283, 8.473, 8.539], [8.494, 0.024, 8.734], [0.026, 2.802, 8.701], [4.3, 4.182, 10.008], [7.108, 7.045, 9.998], [4.067, 9.911, 10.106], [7.017, 1.501, 10.074], [9.838, 4.287, 9.983], [1.578, 7.303, 10.119], [10.014, 9.919, 10.075], [1.465, 1.314, 10.056], [6.138, 5.197, 11.266], [8.998, 8.013, 11.221], [5.119, 0.498, 11.27], [7.938, 3.431, 11.313], [10.817, 6.321, 10.863], [2.485, 8.929, 11.822], [0.649, 10.704, 11.37], [3.347, 2.31, 11.274], [5.497, 5.824, 13.4], [2.752, 2.923, 13.432], [-0.15, 11.435, 13.441], [8.541, 3.041, 13.511], [8.7, 8.186, 13.514], [5.646, -0.075, 13.46]], "held_atoms": [0, 1, 2, 3, 4, 5, 6, 7, 8, 9, 10, 11, 12, 13, 14, 15, 16, 17, 18, 19, 20, 21, 22, 23, 24, 25, 26, 27, 28, 29, 30, 31], "kicked_atoms": [76], "direction_of_the_kick": [0, 0, 1], "moves_of_over_0.2_Å_by_the_end_of_the_trial_at_3.774_eV": {"Ge 57": [0.23, 0.13, 0.21], "Ge 62": [-0.14, -0.21, 0.19], "Ge 65": [-0.05, 0.05, 0.82], "Ge 68": [-0.16, 0.15, 0.18], "Br 76": [0.19, -0.13, 2.72]}}, "run_times": ["r²SCAN relaxation in VASP (78 atoms): 551 s on 32 vCPUs (Intel Xeon).", "single point in VASP (r²SCAN), 9 runs (77 to 78 atoms): 112 to 1,229 s each on 32 vCPUs (AMD EPYC, Intel Xeon).", "single points of a free atom or molecule in VASP, in several spin states (r²SCAN), 2 runs (1 atoms): 54 to 69 s each on 16 vCPUs (AMD EPYC).", "a leg of a r²SCAN trajectory in VASP, 4 runs (78 atoms): 2,818 to 4,710 s each on 32 vCPUs (AMD EPYC, Intel Xeon).", "single points in VASP (r²SCAN, r²SCAN+rVV10, PBEsol, RPBE), 2 runs (77 to 78 atoms): 136 to 306 s each on 32 vCPUs (AMD EPYC).", "single points of a free atom or molecule in VASP, in several spin states (r²SCAN, r²SCAN+rVV10, PBEsol, RPBE) (1 atoms): 83 s on 16 vCPUs (AMD EPYC).", "r²SCAN single point in VASP, with Bader's charges by critic2 (78 atoms): 90 s on 32 vCPUs (AMD EPYC).", "single points in VASP (r²SCAN, HSE06), 2 runs (77 to 78 atoms): 850 to 2,716 s each on 32 vCPUs (AMD EPYC, Intel Xeon).", "single points of a free atom or molecule in VASP, in several spin states (r²SCAN, HSE06) (1 atoms): 62 s on 16 vCPUs (Intel Xeon)."]}